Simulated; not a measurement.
{"formula": "Pd4PtZn5", "space_group": "P4/mmm", "property": "optical response and colour of a metal", "method": {"name": "r²SCAN", "program": "dft", "known_error": "In our tests on 21 metals, its reflectance near 633 nm missed the measured one by 4 percentage points in the median, but by 19 to 28 in copper, TiN and AuAl₂, and in an earlier test by 38 in VN."}, "notes": ["The spectrum is that of independent particles, without local fields or spin–orbit coupling. The free electrons' damping isn't calculated, but taken as 0.1 eV. The transitions between bands are smeared by 0.1 eV, and their lifetimes, which would smooth peaks and dips, are left out.", "A reflectance is a flat surface's at normal incidence, and the colour is that of its mirror reflection in daylight. They and ε are means over polarisations. The film is free-standing and has that mean ε, and the sunlight is AM1.5G. The sphere is far smaller than the wavelength, and a value for a range is a mean over photon energy.", "The lowest plasmon is taken as the first energy at which ε₁ rises through zero with an ε₂ under 2, or under 5 if that zero is sharp."], "values": {"unscreened_plasma_energy_of_free_electrons_eV": 7.17, "least_unscreened_plasma_energy_over_polarisations_eV": 6.38, "polarisation_of_plasmon_and_onset": "along c", "lowest_plasmon_eV": null, "interband_onset_eV": null, "reflectance_percent": {"450 nm": 49, "550 nm": 56, "633 nm": 61, "650 nm": 62}, "permittivity_at_633_nm": {"ε1": -5.9, "ε2": 11}, "interband_ε2": {"0.5 eV": 19, "0.75 eV": 12, "1 eV": 13, "1.25 eV": 13, "1.5 eV": 11, "2 eV": 11, "3 eV": 9.3, "5 eV": 6.6}, "plasmonic_quality_−ε1/ε2_at_633_nm": 0.53, "colour_CIELAB": {"L*": 80, "a*": 1, "b*": 7, "C*": 7}, "sunlight_absorbed_by_an_opaque_piece_percent": 33, "daylight_through_a_10_nm_film_percent": 36, "width_of_hyperbolic_range_eV": 0.0, "absorption_of_a_small_sphere_in_water_um2_per_um3": {"400 to 700 nm": 24, "700 to 1350 nm": 5.2}, "mean_interband_ε2_from_800_to_2500_nm": 13}, "structure": {"cell": {"a": 2.879, "c": 16.847}, "sites": [["Pd", "2g", 0, 0, 0.2017], ["Pd", "2g", 0, 0, 0.4004], ["Pt", "1a", 0, 0, 0], ["Zn", "1d", 0.5, 0.5, 0.5], ["Zn", "2h", 0.5, 0.5, 0.1012], ["Zn", "2h", 0.5, 0.5, 0.3006]], "relaxed_in": "r²SCAN", "starting_structure": "a calculated one from the Alexandria database"}, "ground_state": {"method": "r²SCAN", "program": "dft", "energy_above_hull_meV_per_atom": 3, "magnetic_order": "none"}, "notes_on_the_results": {"notes": ["The free electrons' plasma energy is 7.17 eV (6.4 across c and 8.5 along c). The plasmon is given for light polarised along c, where the crystal conducts best. That polarisation's ε₁ first rises through zero at 4.21 eV, but with an ε₂ of 5.9 that is too damped to count as a plasmon. That polarisation has no plasmon up to 24 eV.", "For light polarised along c, the ε₂ of the transitions between bands is already over 1 at 0.3 eV, the lowest energy that is looked at, so no onset is given.", "At 633 nm, by axis, ε is −2.7 + 13i across c and −12 + 6.5i along c. Depending on the polarisation, it reflects 52% across c and 78% along c, a contrast of 27 points by the unrounded values.", "The absorption of a small sphere of it in water has no strong, clear peak between 0.5 and 5 eV, but rises to 58 μm² per μm³ by 5 eV. The sphere's plasmon needs ε₁ near −3.5 and a small ε₂.", "From 4.69 eV to 5.75 eV, ε₁ is negative for one polarisation and positive for another, and that is the widest of several such stretches. But to count as hyperbolic it has to be larger in size than ε₂ in both, and no such range is 0.05 eV wide. Within that stretch it comes nearest at 5.08 eV, where ε is 1.6 + 6.9i across c and −1.2 + 6.2i along c."]}, "run_times": {"this_property": ["r²SCAN single point with independent-particle optics (10 atoms, 484 k-points, 242-point k-mesh for the optics, 147 bands, k·p interpolation between the k-points): 3.4 min on 4 vCPUs (AMD EPYC)."]}}